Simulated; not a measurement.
{"formula": "Sc3Pt2Au3", "space_group": "P-62m", "property": "Mössbauer parameters", "of": {"nucleus": "197Au"}, "method": {"name": "r²SCAN", "program": "dft", "known_error": "Those of linear gold(I) were 11 to 38% too small, and those of square-planar gold(III) up to 1.9 mm/s off, most of all where the measured one is near zero."}, "notes": ["Spin–orbit coupling is left out, which can move the gradients at and beside Pt and Au. In our tests it moved some heavy elements' by next to nothing, and Bi's in Bi₂Se₃ by over half.", "The line was fitted to shifts from −1.47 to +2.45 mm/s, so one outside that range may be further off."], "values": {"sites": {"Au": {"isomer_shift_mm_per_s": null, "quadrupole_splitting_mm_per_s": 3.23, "Vzz_1e21_V_per_m2": 30.4, "asymmetry": 0.06, "Vzz_axis": "along c"}}}, "structure": {"cell": {"a": 7.199, "c": 3.295}, "sites": [["Sc", "3f", 0.406, 0, 0], ["Pt", "2d", "1/3", "2/3", 0.5], ["Au", "3g", 0.7713, 0, 0.5]], "relaxed_in": "r²SCAN", "starting_structure": "a calculated one from the Alexandria database"}, "ground_state": {"method": "r²SCAN", "program": "dft", "energy_above_hull_meV_per_atom": 26, "magnetic_order": "none"}, "notes_on_the_results": {"notes": ["The parameters are for atoms at rest. Velocities are for the γ ray of 77.3 keV. The splitting has the sign of eQVzz, for the ground level's tabulated quadrupole moment Q of +547 mb (Stone, IAEA, INDC(NDS)-0833, 2021).", "At Au the isomer shift comes out as +3.79 mm/s.", "By Löwdin's projections in the DFT code, Au's d orbitals hold 9.67 electrons, and dxy + dx²−y² − (dxz + dyz)/2 − dz² is −0.05, with z along the axis of Vzz. These counts move charge from anions to cations, so they compare only between sites with like neighbours, and to about 0.03 electron. A positive imbalance makes Vzz more positive, but uneven p orbitals, which aren't counted, often outweigh it.", "The isomer shift is against a source in Pt, from the density at the nucleus by a straight line that is fitted to the measured shifts of 12 sites. It misses those by nearly a fifth of their range, so the shift isn't given as a value."]}, "run_times": {"this_property": ["r²SCAN single point with electric field gradients (8 atoms, 3,600 k-points): 2.5 min on 4 vCPUs (Intel Xeon).", "r²SCAN single point with electric field gradients on a coarser k-mesh as a check (8 atoms, 1,539 k-points): 26 s on 4 vCPUs (Intel Xeon).", "r²SCAN single point (8 atoms, 735 k-points): 30 s on 4 vCPUs (AMD EPYC).", "Together these used 14 vCPU-minutes."]}}